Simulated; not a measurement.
{"formula": "Bi12SiO20", "space_group": "I23", "property": "an insulator's quasiparticle gap, as photoemission measures it", "method": {"name": "G₀W₀, starting from the crystal as relaxed in r²SCAN", "program": "dft", "settings": {"start": "PBE"}, "as_run": ["G₀W₀ from PBE, by the DFT code, on the structure that r²SCAN relaxed in the DFT code, with the screening's full dependence on frequency and without spin–orbit coupling or phonons."], "by_quantity": ["band gap, least direct gap: G₀W₀ from PBE"], "in_general": "One step of many-body perturbation theory corrects a starting functional's band edges for screened exchange and correlation. Excitons, phonons and spin–orbit coupling, which usually lower absorption edges, are left out. Started from r²SCAN it averaged 0.1 eV above 24 simple solids' measured gaps, and started from HSE06 0.3, scattering by 0.2. From r²SCAN, shallow filled d levels left gaps too narrow, by 1.4 eV in CuCl and 0.5 in ZnO, probably partly because our basis is incomplete. The DFT code calculates the quasiparticle levels. Our own scripts extrapolate them in plane waves and k-points, interpolate the corrections onto the crystal's denser bands, and for heavy atoms may estimate spin–orbit coupling from its effect in r²SCAN.", "caveats": ["One step of GW depends on its start. From PBE it usually leaves gaps too narrow, most with shallow filled d levels, or where it more than doubles PBE's gap."]}, "notes": ["G₀W₀ from PBE, by the DFT code, on the structure that r²SCAN relaxed in the DFT code, with the screening's full dependence on frequency and without spin–orbit coupling or phonons."], "values": {"band_gap_by_G₀W₀_from_PBE_in_eV": 3.62, "least_direct_gap_by_G₀W₀_from_PBE_in_eV": 3.92, "excess_of_the_least_direct_gap_over_the_band_gap_by_G₀W₀_from_PBE_in_eV": 0.3}, "structure": {"cell": {"a": 10.147}, "sites": [["Bi", "24f", 0.0162, 0.1759, 0.3178], ["Si", "2a", 0, 0, 0], ["O", "8c", 0.1972, 0.1972, 0.1972], ["O", "8c", 0.4061, 0.4061, 0.4061], ["O", "24f", 0.0136, 0.3667, 0.7503]], "relaxed_in": "r²SCAN", "starting_structure": "a measured one from the Crystallography Open Database"}, "notes_on_the_results": {"notes": ["Band gap by G₀W₀: 3.62 eV, indirect, from Γ to H. The least direct gap is 3.92 eV, at a point near k = (0.6, 0, 0). Here k is in the reciprocal axes of the conventional cell.", "In PBE, G₀W₀'s two edge states lie 2.51 eV apart. With bare exact exchange in place of PBE's exchange and correlation they would lie 10.4 eV apart, so screening takes back 6.8 eV. The quasiparticles' weights Z are 0.74 at the top and 0.81 at the bottom.", "Convergence: 16 k-points, with the screening and the empty bands cut off at 100 eV, give an unconverged 3.19 eV. Extrapolating the mesh, from 8 and 16 points, changes that by 0.00 eV. Extrapolating the basis, by runs with harder PAW files and cutoffs of up to 260 eV on a coarser mesh, and by a remainder that is fitted to higher cutoffs in small cells, changes it by +0.43 eV. The numerical error is about ±0.10 eV, mostly from the basis.", "Spin–orbit coupling narrows r²SCAN's gap by 0.35 eV."], "on_the_method": {"caveats": ["The numerical error is about ±0.10 eV, mostly from the basis."], "uncertainty_of_the_calculation": {"band gap": "0.1 eV"}}}, "run_times": {"this_calculation": ["G₀W₀@PBE quasiparticle energies with their ground state, 3 runs (33 atoms): from 3.8 min (1 k-point, 2,714 bands, 165 eV screening cutoff) to 19 min (16 k-points, 1,338 bands, 100 eV screening cutoff) on 16 vCPUs, summing to 31 min.", "G₀W₀@PBE quasiparticle energies with their ground state, 2 runs (33 atoms, 1 k-point): 2.1 min (1,338 bands, 100 eV screening cutoff) and 18 min (1,476 bands, 105 eV screening cutoff) on 4 vCPUs (Intel Xeon).", "G₀W₀@PBE quasiparticle energies with their ground state (33 atoms, 1 k-point, 5,173 bands, 260 eV screening cutoff): 11 min on 60 vCPUs (AMD EPYC).", "r²SCAN single point with band energies, 2 runs (33 atoms, 3×3×3 k-mesh): 22 s (bands at 1 k-point) and 26 s (bands at 2 k-points) on 4 vCPUs (Intel Xeon).", "r²SCAN+SOC single point with band energies (33 atoms, 3×3×3 k-mesh, with a search for the band edges over many further k-points): 24 min on 16 vCPUs (Intel Xeon).", "Together these used 27 vCPU-hours."]}}